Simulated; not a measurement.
{"formula": "ErMoO4F", "space_group": "P2_1/c", "property": "point defect", "of": {"defect": "Mg on Er's site"}, "method": {"name": "HSE06 supercell at one k-point, with the atoms held where r²SCAN left them after a search in PBEsol, and corrected for its size", "program": "VASP 6.6.1, with our DFT code for the band gap and the permittivities, and pydefect 0.10.1 for the correction", "known_error": "Only two deep acceptors' levels were checked, which were 0.06 and 0.13 eV deeper than measured; it binds localised holes less deeply than our study in r²SCAN, by up to 2 eV in the widest gaps."}, "notes": ["Charges from +1 to −1 were calculated, in a supercell of 84 atoms whose images lie 9.8 Å apart. There, at one mean-value k-point, away from Γ, VASP relaxed eight defect structures with PBEsol, and then, with r²SCAN, the best at each charge that the defect held. A relaxation stops, often at its first step in the second functional, once it is predicted to gain under 4 meV more in the first or 8 meV in the second, and that gain is counted. One that runs out of steps may have up to 50 meV left. The size correction (after Kumagai and Oba) uses a static permittivity of 8.9 to 11.6 by axis.", "Only the nearest neighbours are listed, so longer bonds may be left out.", "In such a compound of Mo, HSE06's gap may be too wide as well as too narrow, and the levels' depths err with it.", "The remaining notes are on the crystal's structure and ground state.", "Er is calculated as trivalent, with its 4f electrons held in the core, so their moment and levels are left out. Its PAW file is pslibrary's, regenerated with an added f projector that was set by agreement with VASP.", "The gap in r²SCAN is usually too narrow, but the 4f levels that are left out, above all Pr's and Tb's, can really lie inside a wide gap, and make the real one narrower still."], "structure": {"cell": {"a": 5.161, "b": 12.183, "c": 6.587, "beta": 113.22}, "sites": [["Er", "4e", 0.1388, 0.0506, 0.3006], ["Mo", "4e", 0.4221, 0.1437, 0.871], ["O", "4e", 0.1905, 0.0651, 0.9625], ["O", "4e", 0.2602, 0.6536, 0.4039], ["O", "4e", 0.3081, 0.2219, 0.2945], ["O", "4e", 0.4976, 0.069, 0.6628], ["F", "4e", 0.0427, 0.5984, 0.9623]], "relaxed_in": "r²SCAN", "starting_structure": "a calculated one from the Materials Project"}, "values": {"host_band_gap_eV": 5.24, "stable_charges": [0, -1], "further_charges_may_be_stable": true, "transition_levels": [{"charges": "0/-1", "above_valence_band_eV": 0.94, "below_conduction_band_eV": 4.3}]}, "ground_state": {"method": "r²SCAN", "program": "our DFT code", "energy_above_hull_meV_per_atom": 0, "magnetic_order_without_4f_moments": "none"}, "notes_on_the_results": {"notes": ["VASP then ran HSE06 on three of the defect's structures and on the perfect cell, with the atoms held. Those are the states that were stable in r²SCAN or might become so, and the hybrid hasn't tested any other charge. The valence-band top is the perfect cell's highest level, moved by r²SCAN's step from its k-point to the true top, and the gap of 5.2 eV is HSE06's by our DFT code. The 4f electrons of Er are held in the core, so any band edge, level or trapping that they would bring is left out.", "As the Fermi level rises through the gap, the defect's charge goes from 0 to −1. (0/−1) lies 0.94 eV above the valence-band top and 4.30 eV below the conduction-band bottom. No positive state was found to be stable in the gap (but no starting structure put a second hole into the first one's distortion).", "Counting from the valence-band top, the study from r²SCAN's energies, in the same gap, has (0/−1) at 1.48 eV. That study's energy at a charge of 0 isn't plain r²SCAN's, whose self-interaction tends to spread a carrier. The trapped hole's energy is taken from its orbital, as calculated in the same structure without that carrier.", "At a charge of −1, it has 2 F at 2.06 to 2.23 Å and 6 O at 2.22 to 2.40 Å, where Er had 2 F at 2.19 to 2.26 Å and 6 O at 2.27 to 2.38 Å. At a charge of 0, with one unpaired electron and 78% of the atoms' spin on two O, it has 2 F at 2.04 to 2.20 Å and 6 O at 2.19 to 2.48 Å, where Er had 2 F at 2.19 to 2.26 Å and 6 O at 2.27 to 2.38 Å.", "With self-interaction taken out, the study in r²SCAN traps a hole 1.48 eV from the valence-band top, at a charge of 0. Methods can differ by half an eV or more on such a carrier, even on one structure."]}, "run_times": {"this_property": ["Our DFT code, r²SCAN single point (28 atoms, 24 k-points): 15 s on 4 vCPUs (AMD EPYC).", "Our DFT code, HSE06 single point with band energies (28 atoms, 18 k-points, bands at 3 k-points): 3.5 min on 16 vCPUs (AMD EPYC).", "Our DFT code, r²SCAN single point with band energies (28 atoms, 48 k-points, bands at 4 k-points): 10 s on 16 vCPUs (AMD EPYC).", "Our DFT code, r²SCAN DFPT Γ-point phonons, permittivity and Born charges with their ground state (28 atoms, 24 k-points): 32 min on 16 vCPUs (Intel Xeon).", "pydefect, finite-size charge corrections, 17 runs: 2 to 4 s each on 4 vCPUs, summing to 41 s.", "Its runs, timed or not, include those on the perfect crystal, and the semilocal search for the defect's structures."]}}